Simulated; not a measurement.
{"formula": "La4SiSb2", "space_group": "I-42d", "property": "Mössbauer parameters", "of": {"nucleus": "121Sb"}, "method": {"name": "r²SCAN+rVV10", "program": "dft", "known_error": "In our tests its isomer shifts missed 16 measured ones by 0.5 mm/s on average, and its quadrupole couplings missed 83 measured ones of various elements, three of them Sb's, by 10% in the median."}, "notes": ["The parameters are for atoms at rest. Velocities are for the γ ray of 37.13 keV. The coupling is eQVzz, for the ground level's tabulated quadrupole moment Q of −543 mb (Stone, IAEA, INDC(NDS)-0833, 2021).", "The hyperfine field rests on the calculated magnetic order, leaves out its orbital and dipolar parts, and isn't given as a value. At Sb in Pd₂MnSb it was 15% too large (Phys. Rev. C 13, OSTI 7362589).", "The isomer shift is against InSb, from the density at the nucleus by a straight line that is fitted to the measured shifts of 16 sites. In our tests that line put InSb itself at +0.47 mm/s, and not at zero. How well it ranks similar crystals hasn't been tested.", "Spin–orbit coupling is left out, which can move the gradients at and beside Sb. In our tests it moved some heavy elements' by next to nothing, and Bi's in Bi₂Se₃ by over half.", "The gradients are those of the magnetic state, whose order, uneven filling of the orbitals or slight distortion can give a site a gradient or an asymmetry that the structure's symmetry forbids.", "Where the asymmetry is near 1, the signs and Vzz's axis say little."], "caution": "The crystal's structure or ground state is in some doubt; see the notes after the results.", "values": {"sites": {"Sb": {"isomer_shift_mm_per_s": 1.23, "quadrupole_coupling_mm_per_s": 2.81, "Vzz_1e21_V_per_m2": 6.4, "asymmetry": 0.98, "contact_hyperfine_field_T": null}}}, "structure": {"cell": {"a": 9.505, "c": 9.678}, "sites": [["La", "16e", 0.069, 0.1913, 0.2966], ["Si", "4a", 0, 0, 0], ["Sb", "8d", 0.3842, 0.25, 0.125]], "relaxed_in": "r²SCAN+rVV10", "starting_structure": "a guess, made by putting other elements into another crystal's structure, and relaxing or resizing it with learned potentials"}, "ground_state": {"method": "r²SCAN+rVV10", "program": "dft", "energy_above_hull_meV_per_atom": 7, "magnetic_order": "ferromagnetic", "kind_of_order_is_decided_in_this_method": false}, "notes_on_the_results": {"notes": ["At Sb the asymmetry is so near 1 that the quadrupole coupling and Vzz have no sign.", "At Sb the calculation gives a contact hyperfine field of −1.9 T, counted as positive along the crystal's net spin moment.", "By Löwdin's projections, Sb's valence shell holds 1.51 s and 3.81 p electrons, of which the p orbital along the axis of Vzz holds 1.29 electrons, and the two across it 1.26 each on average. These counts move charge from anions to cations, so they compare only between sites with like neighbours, and to about 0.03 electron. In our tests an imbalance of under 0.2 electron followed the gradient poorly. In a few test crystals an s electron was worth about −19 mm/s of shift, and a p electron +1.", "The remaining notes are on the crystal's structure and ground state.", "The magnetic order is undecided, since the lowest states are too close to rank with confidence. DFT often gives a metal weak moments that the real one lacks, so this one's may not be real."]}, "run_times": {"this_property": ["r²SCAN+rVV10 single point with electric field gradients, 2 runs (14 atoms, spin-polarised): 73 s (6×6×6 k-mesh) and 1.7 min (8×8×8 k-mesh) on 16 vCPUs (AMD EPYC).", "r²SCAN+rVV10 single point (14 atoms, 6×6×6 k-mesh, spin-polarised): 88 s on 16 vCPUs (AMD EPYC).", "Together these used 70 vCPU-minutes."]}}